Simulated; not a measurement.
{"formula": "Y6GeTe3S2", "space_group": "C2/m", "property": "plasma frequency and Fermi velocity", "method": {"name": "r²SCAN+rVV10", "program": "The DFT code and BoltzTraP2 26.3.1", "known_error": "In our tests on 28 metals, its plasma frequencies missed the measured ones by 13% in the median and were mostly too high, most of all in the magnets Fe and FeSn, at 1.7 and 2.6 times the measured."}, "notes": ["BoltzTraP2 interpolated the bands from 553 irreducible k-points. The sums over the Fermi surface are at 300 K, without spin–orbit coupling. The plasma frequency is Drude's, unscreened. All electrons are taken to have one mean free path λ, which isn't calculated. Correlations that make electrons heavier are left out."], "structure": {"cell": {"a": 7.121, "b": 12.331, "c": 7.39, "beta": 108.7}, "sites": [["Y", "4i", 0.2642, 0, 0.7888], ["Y", "8j", 0.2379, 0.1671, 0.2122], ["Ge", "2a", 0, 0, 0], ["Te", "2d", 0, 0.5, 0.5], ["Te", "4h", 0, 0.1662, 0.5], ["S", "4g", 0, 0.3332, 0]], "relaxed_in": "r²SCAN+rVV10", "starting_structure": "a calculated one from the Alexandria database"}, "values": {"plasma_frequency_eV": 3.49, "rms_fermi_velocity_1e5_m_per_s": 5.63, "resistivity_times_mean_free_path_1e-16_ohm_m2": 23.4, "lowest_plasma_frequency_eV": 2.41, "highest_plasma_frequency_eV": 3.95, "resistivity_times_mean_free_path_along_best_axis_1e-16_ohm_m2": 18.4, "resistivity_times_mean_free_path_along_worst_axis_1e-16_ohm_m2": 45.6}, "ground_state": {"method": "r²SCAN+rVV10", "program": "dft", "energy_above_hull_meV_per_atom": 17, "magnetic_order": "none"}, "notes_on_the_results": {"notes": ["The plasma frequency is 3.95 eV along b, 3.89 along a and 2.41 normal to the ab plane, with a root mean square of 3.49. On their own k-mesh, these sums have 0.38 states per eV and atom at the Fermi level.", "The resistivity times λ is 18.4 × 10⁻¹⁶ Ω m² along b, 19.2 along a and 45.6 normal to the ab plane, with a harmonic mean of 23.4."]}, "run_times": {"this_property": ["r²SCAN+rVV10 single point with band energies, 5 runs (12 atoms, 160 k-points): from 16 s (bands at 84 k-points) to 37 s (bands at 320 k-points) on 16 vCPUs (AMD EPYC), summing to 2.3 min.", "BoltzTraP2, band interpolation and Boltzmann transport, 3 runs (12 atoms, 5 bands): from 3 s (84 irreducible k-points) to 4 s (553 irreducible k-points) on 4 vCPUs (Intel Xeon), summing to 11 s.", "Together these used 38 vCPU-minutes."]}}